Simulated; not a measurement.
{"formula": "ZrRuIrGa", "space_group": "F-43m", "property": "shifts of the vibrations at Γ with pressure", "method": {"name": "harmonic modes at Γ, from force constants by perturbation theory in r²SCAN, in cells with 2% less and more volume, with the shape and atoms relaxed", "program": "The DFT code, with our own scripts for the modes and their slopes", "known_error": "In our only test on a metal, Sb, the slope was nearly twice the measured one, while in 14 insulators without moments, half of 62 measured slopes, all under 10 cm⁻¹ per GPa, were met within 0.4."}, "notes": ["A Grüneisen parameter is −d ln ν/d ln V, and a slope is that times the frequency over the bulk modulus, both at zero pressure and 0 K.", "In our tests, two codes' Grüneisen parameters differed by up to 0.15 for lines above 170 cm⁻¹, and mostly by up to 0.4 for those from 90 to 150, and none under 90 was compared. For a line near 90 cm⁻¹ that pressure softens fast, they were −5.9 and −4.4.", "In our tests on 20 non-magnetic metals in r²SCAN, 1.5 times the k-points along each axis changed the highest line's Grüneisen parameter by 3% or less in 18, and by 10 and 14% in the other two.", "The k-points can move a metal's low modes far: in our tests a denser mesh raised one by half in one metal, and made a large imaginary one real in another.", "The values leave out spin–orbit coupling."], "caution": "Some of these results are doubtful; see the notes after them.", "structure": {"cell": {"a": 6.285}, "sites": [["Zr", "4a", 0, 0, 0], ["Ru", "4c", 0.25, 0.25, 0.25], ["Ir", "4d", 0.75, 0.75, 0.75], ["Ga", "4b", 0.5, 0.5, 0.5]], "relaxed_in": "r²SCAN", "starting_structure": "a calculated one from the Open Quantum Materials Database"}, "values": {"highest_mode_slope_cm-1_per_GPa": 1.9, "highest_mode_gruneisen_parameter": 1.86, "least_gruneisen_parameter_of_modes_from_50_cm-1": 1.86, "modes": [{"frequency_cm-1": 167, "symmetry": "T2", "allowed_in": "Raman and infrared", "gruneisen_parameter": 2.5, "slope_cm-1_per_GPa": 1.9, "kinetic_energy_and_motion": "Ga 62%, Ir 36%"}, {"frequency_cm-1": 194, "symmetry": "T2", "allowed_in": "Raman and infrared", "gruneisen_parameter": 2.03, "slope_cm-1_per_GPa": 1.8, "kinetic_energy_and_motion": "Ru 51%, Ga 21%, Ir 20%"}, {"frequency_cm-1": 224, "symmetry": "T2", "allowed_in": "Raman and infrared", "gruneisen_parameter": 1.86, "slope_cm-1_per_GPa": 1.9, "kinetic_energy_and_motion": "Zr 71%, Ru 26%"}], "bulk_modulus_GPa": 221}, "ground_state": {"method": "r²SCAN", "program": "dft", "energy_above_hull_meV_per_atom": 0, "magnetic_order": "none"}, "notes_on_the_results": {"notes": ["If it's really a metal, free electrons largely hide the infrared lines.", "A separate calculation of its harmonic spectrum, by frozen waves, found no imaginary mode at its own wavevectors.", "The remaining notes are on the crystal's structure and ground state.", "The ground state's bands, in r²SCAN, touch or overlap only slightly, and that functional can close a real gap."]}, "run_times": {"this_property": ["r²SCAN relaxation in a fixed cell, 3 runs (4 atoms, 15×15×15 k-mesh, 1 step): 18 to 19 s each on 4 vCPUs (Intel Xeon), summing to 56 s.", "r²SCAN DFPT Γ-point phonons with their ground state, 3 runs (4 atoms, 15×15×15 k-mesh): 83 s to 4.8 min each on 16 vCPUs, summing to 9.8 min.", "Together these used 2.7 vCPU-hours."]}}